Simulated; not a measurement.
{"formula": "K2SrCeF8", "space_group": "I-4m2", "property": "refractive index and optical absorption", "method": {"name": "r²SCAN by independent particles, moved to HSE06's gap, without excitons, local fields, phonons or spin–orbit coupling", "program": "dft", "known_error": "In our tests on 54 crystals with direct gaps over 1.2 eV, it missed the refractive index measured below the gap by 3% on average, while Abbe numbers were about a quarter too high, and absorption near the edge was often only half the measured."}, "notes": ["r²SCAN misplaces the f levels of Ce, so the transitions from or to them are unreliable.", "The onsets share the error of HSE06's gap. In our three tests on gaps that end in an empty f level, HSE06 without spin–orbit coupling lay 0 to 1.1 eV above the measured optical gap.", "The remaining notes are on the crystal's structure and ground state.", "The gap of a halide in r²SCAN is typically 25 to 35% too narrow, by our tests."], "caution": "Some of these results are doubtful; see the notes after them.", "structure": {"cell": {"a": 5.901, "c": 11.299}, "sites": [["K", "2a", 0, 0, 0], ["K", "2c", 0, 0.5, 0.25], ["Sr", "2b", 0, 0, 0.5], ["Ce", "2d", 0, 0.5, 0.75], ["F", "16j", 0.2148, 0.2692, 0.6324]], "relaxed_in": "r²SCAN", "starting_structure": "a calculated one from the Alexandria database"}, "values": {"refractive_index_at_long_wavelengths": 1.52, "electronic_permittivity": 2.32, "refractive_index_at_589_nm": 1.54, "refractive_index_at_589_nm_by_polarisation": {"across c": 1.54, "along c": 1.55}, "birefringence_at_long_wavelengths": 0.005, "birefringence_at_589_nm": 0.006, "abbe_number": 36, "onset_of_direct_absorption_at_1_per_μm_eV": 4.86, "onset_above_band_gap_eV": 0.11, "onset_of_direct_absorption_at_10_per_μm_eV": 4.99, "direct_absorption_at_589_nm_per_μm": 0, "efficiency_of_an_ideal_solar_cell_0.5_μm_thick_by_direct_absorption_percent": 0.0}, "ground_state": {"method": "r²SCAN", "program": "dft", "energy_above_hull_meV_per_atom": 7, "magnetic_order": "none"}, "notes_on_the_results": {"notes": ["Every transition is moved up by 1.72 eV, which makes the least direct gap 4.77 eV, as in HSE06. The band gap in HSE06 is 4.74 eV, and without phonons nothing is absorbed between the two.", "The transition across r²SCAN's least direct gap, at Γ, is forbidden or nearly so: its Kane energy 2|p|²/m is under 0.01 eV. No transition at that point up to 3.0 eV higher has a mean Kane energy of 1 eV.", "Up to 12 eV, the mean ε₂, smoothed by 0.1 eV, has peaks of 2.0 at 5.3 eV, 1.1 at 6.5 eV, 1.4 at 7.3 eV and 2.1 at 11.8 eV.", "Spin–orbit coupling, which is left out, narrows the least direct gap by 0.15 eV, and may move the onsets by as much."]}, "run_times": {"this_property": ["HSE06 single point with band energies (12 atoms, 32 k-points, bands at 5 k-points): 49 s on 16 vCPUs (AMD EPYC).", "r²SCAN single point with independent-particle optics (12 atoms, 5×5×5 k-mesh, 106 bands, k·p interpolation between the k-points): 39 s on 4 vCPUs (AMD EPYC).", "r²SCAN single point with independent-particle optics (12 atoms, 5×5×5 k-mesh, 1 k-point for the optics, 38 empty bands): 21 s on 4 vCPUs (AMD EPYC).", "Together these used 17 vCPU-minutes."]}}